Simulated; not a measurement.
{"formula": "Ag2GeS3", "space_group": "Cmc2_1", "property": "an insulator's quasiparticle gap, as photoemission measures it", "method": {"name": "G₀W₀, starting from the crystal as relaxed in r²SCAN", "program": "dft", "settings": {"start": "PBE"}, "as_run": ["G₀W₀ from PBE, by the DFT code, on the structure that r²SCAN relaxed in the DFT code, with the screening's full dependence on frequency and without spin–orbit coupling or phonons."], "by_quantity": ["band gap, least direct gap: G₀W₀ from PBE"], "in_general": "One step of many-body perturbation theory corrects a starting functional's band edges for screened exchange and correlation. Excitons, phonons and spin–orbit coupling, which usually lower absorption edges, are left out. Started from r²SCAN it averaged 0.1 eV above 24 simple solids' measured gaps, and started from HSE06 0.3, scattering by 0.2. Those tests extrapolated the basis, where this calculation takes the DFT code's correction for it, and their errors needn't hold where compact d or f levels form a band edge. The DFT code calculates the quasiparticle levels. Our own scripts extrapolate them in k-points, apply the DFT code's correction for the incomplete basis, interpolate the corrections onto the crystal's denser bands, and for heavy atoms may estimate spin–orbit coupling from its effect in r²SCAN.", "caveats": ["One step of GW depends on its start. From PBE it usually leaves gaps too narrow, most with shallow filled d levels, or where it more than doubles PBE's gap."]}, "notes": ["G₀W₀ from PBE, by the DFT code, on the structure that r²SCAN relaxed in the DFT code, with the screening's full dependence on frequency and without spin–orbit coupling or phonons."], "caution": "Some of these results are doubtful; see the notes after them.", "values": {"band_gap_by_G₀W₀_from_PBE_in_eV": 1.69, "least_direct_gap_by_G₀W₀_from_PBE_in_eV": 1.77, "excess_of_the_least_direct_gap_over_the_band_gap_by_G₀W₀_from_PBE_in_eV": 0.09}, "structure": {"cell": {"a": 11.814, "b": 7.04, "c": 6.451}, "sites": [["Ag", "8b", 0.1549, 0.1475, 0], ["Ge", "4a", 0, 0.3407, 0.4713], ["S", "4a", 0, 0.3592, 0.8348], ["S", "8b", 0.1565, 0.1956, 0.3889]], "relaxed_in": "r²SCAN", "starting_structure": "a calculated one from the Materials Project"}, "notes_on_the_results": {"notes": ["Band gap by G₀W₀: 1.69 eV, indirect, from the zone-boundary point k = (1, 0, 0) to Γ. The least direct gap is 1.77 eV, at Γ. Here k is in the reciprocal axes of the conventional cell.", "In PBE, G₀W₀'s two edge states lie 0.58 eV apart. With bare exact exchange in place of PBE's exchange and correlation they would lie 7.7 eV apart, so screening takes back 6.0 eV. The quasiparticles' weights Z are 0.73 at the top and 0.76 at the bottom.", "Convergence: 64 k-points, with the screening and the empty bands cut off at 100 eV, give an unconverged 1.36 eV between the final edge states. Extrapolating the mesh, from 27 and 64 points, changes that by +0.06 eV. The DFT code's own correction for the incomplete basis, taken from two further runs on that finer mesh, one without it and one with it and with the program's own choice of bands and screening cutoff, changes those states' separation by +0.27 eV. The numerical error is about ±0.25 eV, mostly from the basis. That error's share from the basis isn't measured for this crystal, but is taken as 40% of the correction, and at least 0.25 eV.", "The compact d levels of Ag converge very slowly with the basis in GW, so where they form a band edge, the gap rests on the DFT code's correction for that basis, and may be off by a few tenths of an eV. Spin–orbit coupling changes r²SCAN's gap by under 0.02 eV."], "on_the_method": {"caveats": ["The compact d levels of Ag converge very slowly with the basis in GW, so where they form a band edge, the gap rests on the DFT code's correction for that basis, and may be off by a few tenths of an eV.", "The numerical error is about ±0.25 eV, mostly from the basis. That error's share from the basis isn't measured for this crystal, but is taken as 40% of the correction, and at least 0.25 eV."], "uncertainty_of_the_calculation": {"band gap": "0.25 eV"}}}, "run_times": {"this_calculation": ["G₀W₀@PBE quasiparticle energies with their ground state (12 atoms, 3×3×3 k-mesh, 679 bands, 100 eV screening cutoff): 6.0 min on 16 vCPUs (Intel Xeon).", "G₀W₀@PBE quasiparticle energies with their ground state (12 atoms, 64 k-points, 679 bands, 100 eV screening cutoff): 18 min on 60 vCPUs (AMD EPYC).", "G₀W₀@PBE quasiparticle energies without the basis correction, with their ground state (12 atoms, 64 k-points, 679 bands, 100 eV screening cutoff): 4.8 min on 16 vCPUs (Intel Xeon).", "G₀W₀@PBE quasiparticle energies with the basis correction, with their ground state (12 atoms, 64 k-points, 415 bands, 100 eV screening cutoff): 4.5 min on 16 vCPUs (Intel Xeon).", "r²SCAN single point with band energies, 2 runs (12 atoms, 96 k-points): 18 s (bands at 2 k-points) and 20 s (bands at 18 k-points) on 4 vCPUs (AMD EPYC).", "r²SCAN+SOC single point with band energies (12 atoms, 72 k-points, with a search for the band edges over many further k-points): 24 s on 16 vCPUs (Intel Xeon).", "Together these used 23 vCPU-hours."]}}